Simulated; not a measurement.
{"formula": "Ti4SnSe8", "space_group": "R-3m", "property": "Mössbauer parameters", "of": {"nucleus": "119Sn"}, "method": {"name": "r²SCAN", "program": "dft", "known_error": "In our tests its isomer shifts missed 27 measured ones by 0.12 mm/s on average, and its splittings were typically a quarter off, and too large for tin(II)."}, "notes": ["The parameters are for atoms at rest. Velocities are for the γ ray of 23.87 keV. The splitting has the sign of eQVzz, for the excited level's tabulated quadrupole moment Q of −132 mb (Stone, IAEA, INDC(NDS)-0833, 2021).", "The hyperfine field rests on the calculated magnetic order, leaves out its orbital and dipolar parts, and isn't given as a value. At Sb in Pd₂MnSb it was 15% too large (Phys. Rev. C 13, OSTI 7362589).", "The isomer shift is against CaSnO₃ or SnO₂, from the density at the nucleus by a straight line that is fitted to the measured shifts of 27 sites. How well it ranks similar crystals hasn't been tested.", "Spin–orbit coupling is left out, which can move the gradients at and beside Sn. In our tests it moved some heavy elements' by next to nothing, and Bi's in Bi₂Se₃ by over half.", "The gradients are those of the magnetic state, whose order, uneven filling of the orbitals or slight distortion can give a site a gradient or an asymmetry that the structure's symmetry forbids.", "The remaining notes are on the crystal's structure and ground state.", "Without a U, r²SCAN can turn an insulating sulfide or selenide with moments into a metal, as r²SCAN did GaV₄S₈ in our tests, though most such metals had no gap in HSE06 either.", "r²SCAN can give a metal moments that are too large, or that the real one lacks, and can choose the wrong order."], "caution": "The crystal's structure or ground state is in some doubt; see the notes after the results.", "structure": {"cell": {"a": 7.232, "c": 21.107}, "sites": [["Ti", "3a", 0, 0, 0], ["Ti", "9e", 0.5, 0, 0], ["Sn", "3b", 0, 0, 0.5], ["Se", "6c", 0, 0, 0.2625], ["Se", "18h", 0.1655, 0.8345, 0.0724]], "relaxed_in": "r²SCAN", "starting_structure": "a calculated one from the Alexandria database"}, "values": {"sites": {"Sn": {"isomer_shift_mm_per_s": 3.69, "quadrupole_splitting_mm_per_s": 0.27, "Vzz_1e21_V_per_m2": -3.27, "asymmetry": 0, "Vzz_axis": "along c", "contact_hyperfine_field_T": null}}}, "ground_state": {"method": "r²SCAN", "program": "dft", "energy_above_hull_meV_per_atom": 29, "magnetic_order": "ferromagnetic", "kind_of_order_is_decided_in_this_method": false}, "notes_on_the_results": {"notes": ["At Sn the calculation gives a contact hyperfine field of −20.5 T, counted as positive along the crystal's net spin moment.", "By Löwdin's projections, Sn's valence shell holds 1.82 s and 1.58 p electrons, of which the p orbital along the axis of Vzz holds 0.55 electrons, and the two across it 0.51 each on average. These counts move charge from anions to cations, so they compare only between sites with like neighbours, and to about 0.03 electron. In our tests an imbalance of under 0.2 electron followed the gradient poorly. In a few test crystals an s electron was worth about +3.6 mm/s of shift, and a p electron −0.4.", "The remaining notes are on the crystal's structure and ground state.", "The magnetic order is undecided, since the lowest states are too close to rank with confidence."]}, "run_times": {"this_property": ["r²SCAN single point with electric field gradients, 2 runs (13 atoms, spin-polarised): 36 s (320 k-points) and 51 s (675 k-points) on 16 vCPUs (AMD EPYC).", "r²SCAN single point (13 atoms, 400 k-points, spin-polarised): 57 s on 16 vCPUs (AMD EPYC).", "Together these used 38 vCPU-minutes."]}}